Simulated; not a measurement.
{"formula": "BaSrCu2P2", "space_group": "P-3m1", "property": "relaxed structure and formation energy", "method": {"name": "r²SCAN", "program": "dft", "known_error": "On compounds other than oxides and halides in our tests, it missed measured formation enthalpies by 0.06 eV per atom and volumes by 1.6% on average. Its competing phases and elements may have used one too. Put on one zero, their energies agreed within 0.13 meV per atom in nine of ten, but about one magnetic run in fifty ended in another state."}, "notes": ["A learned potential took the relaxation's first steps, and DFT finished it. No distortion of lower symmetry was looked for, except any that an order of spins or orbitals brings, so the crystal may be unstable against one.", "The hull is built from a list of measured and predicted phases of these elements, in the same method. Most of those were relaxed by a learned potential and then loosely by DFT, which in a few left the potential's cell as it was.", "In our tests the cohesive energies of 22 transition metals missed by 0.4 eV per atom on average, and a compound carries its elements' errors in proportion.", "The states at the Fermi level are averaged over about 0.1 eV.", "Our list of phases has no other structure of this formula, so none was compared."], "values": {"formation_energy_eV_per_atom": -0.921, "energy_above_hull_meV_per_atom": 2, "cohesive_energy_eV_per_atom": 3.99, "band_gap_eV": 0.0, "states_at_fermi_level_per_eV_per_atom": 0.12, "unenhanced_sommerfeld_coefficient_mJ_per_K2_per_mol_of_atoms": 0.28, "density_g_per_cm3": 5.21, "volume_Å3_per_atom": 21.98, "magnetic_order": "none", "dimensions_of_bonding": 3, "is_polar": false, "nearest_neighbours_Å": {"Cu–P": 2.39, "Sr–P": 3.19, "Ba–Cu": 3.33}, "neighbours": {"Ba": "6 Cu at 3.33 Å and 6 P at 3.33 Å [BaP₆ octahedron, angles 77 to 103°]", "Sr": "6 P at 3.19 Å and 6 Cu at 3.19 Å [SrP₆ octahedron, angles 81 to 99°]", "Cu": "3 P at 2.39 Å, 3 Sr at 3.19 Å and 3 Ba at 3.33 Å [CuP₃ trigonal plane]", "P": "3 Cu at 2.39 Å, 3 Sr at 3.19 Å and 3 Ba at 3.33 Å [PCu₃Sr₃Ba₃ tricapped trigonal prism]"}, "lowest_mixture_of_other_formulas": [{"formula": "BaCuP", "space_group": "P6_3/mmc", "share_of_atoms": 0.5, "formation_energy_eV_per_atom": -0.886, "structure_is_from": "the Materials Project"}, {"formula": "SrCuP", "space_group": "P6_3/mmc", "share_of_atoms": 0.5, "formation_energy_eV_per_atom": -0.958, "structure_is_from": "the Materials Project"}], "energy_above_that_mixture_meV_per_atom": 2}, "structure": {"cell": {"a": 4.144, "c": 8.866}, "sites": [["Ba", "1a", 0, 0, 0], ["Sr", "1b", 0, 0, 0.5], ["Cu", "2d", "1/3", "2/3", 0.2619], ["P", "2d", "1/3", "2/3", 0.738]], "relaxed_in": "r²SCAN", "before_relaxation": {"source": "a calculated one from the Open Quantum Materials Database", "space_group": "P-3m1", "cell": {"a": 4.175, "c": 8.838}, "sites": [["Ba", "1a", 0, 0, 0], ["Sr", "1b", 0, 0, 0.5], ["Cu", "2d", "1/3", "2/3", 0.2629], ["P", "2d", "1/3", "2/3", 0.7375]]}}, "notes_on_the_results": {"notes": ["Through its 6 P, Ba shares faces with 2 Sr, edges with 6 Ba and 6 Cu, and corners with 12 Sr and 6 Cu. Through its 6 P, Sr shares faces with 2 Ba, edges with 6 Sr and 6 Cu, and corners with 12 Ba and 6 Cu. Through its 3 P, Cu shares edges with 3 Ba and 3 Sr, and corners with 3 Ba, 3 Sr and 6 Cu (Cu–P–Cu 120°).", "The formation energy is relative to bcc Ba, fcc Sr (ferromagnetic in r²SCAN, unlike the real metal; the moments lower that metal by about 8 meV per Sr atom), fcc Cu and black P (measured enthalpies usually start from red P or else from white P, which lies higher).", "The relaxed crystal is itself among the listed phases, one from OQMD.", "No lower state came from starting with parallel spins.", "It has no gap, as the valence and conduction bands overlap, by at least 0.36 eV."]}, "run_times": {"relaxation_and_ground_state": ["The learned potential PET-MAD, first guess at the structure, which DFT may not use (6 atoms): 9 s on 4 vCPUs (Intel Xeon).", "r²SCAN single point, 5 runs (6 atoms): from 7 s (72 k-points, spin-polarised) to 18 s (882 k-points) on 4 vCPUs (AMD EPYC), summing to 58 s.", "r²SCAN relaxation (6 atoms, 405 k-points, 4 steps): 22 s on 4 vCPUs (AMD EPYC).", "r²SCAN single point with band energies, 3 runs (6 atoms, 450 k-points): from 12 s (bands at 11 k-points) to 24 s (bands at 212 k-points) on 4 vCPUs (AMD EPYC), summing to 49 s.", "r²SCAN single point with band energies (6 atoms, 450 k-points, bands at 639 k-points): 17 s on 16 vCPUs (AMD EPYC).", "Together these used 14 vCPU-minutes."]}}